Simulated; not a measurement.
{"formula": "Mg8Pt2Sn", "space_group": "C2/m", "property": "optical response and colour of a metal", "method": {"name": "r²SCAN", "program": "dft", "known_error": "In our tests on 21 metals, its reflectance near 633 nm missed the measured one by 4 percentage points in the median, but by 19 to 28 in copper, TiN and AuAl₂, and in an earlier test by 38 in VN."}, "notes": ["The spectrum is that of independent particles, without local fields or spin–orbit coupling. The free electrons' damping isn't calculated, but taken as 0.1 eV. The transitions between bands are smeared by 0.1 eV, and their lifetimes, which would smooth peaks and dips, are left out.", "A reflectance is a flat surface's at normal incidence, and the colour is that of its mirror reflection in daylight. They and ε are means over polarisations. The film is free-standing and has that mean ε, and the sunlight is AM1.5G. The sphere is far smaller than the wavelength, and a value for a range is a mean over photon energy.", "The lowest plasmon is taken as the first energy at which ε₁ rises through zero with an ε₂ under 2, or under 5 if that zero is sharp. The strongest peak of energy loss can lie far higher. Over 8 eV ε₁ often grazes zero, so the plasmon can be many eV wide, and another zero could have counted. Its energy hasn't been tested against measurement."], "structure": {"cell": {"a": 15.835, "b": 4.451, "c": 6.821, "beta": 113.65}, "sites": [["Mg", "4i", 0.1065, 0, 0.4662], ["Mg", "4i", 0.1785, 0, 0.9397], ["Mg", "4i", 0.3062, 0, 0.7074], ["Mg", "4i", 0.4728, 0, 0.2554], ["Pt", "4i", 0.3204, 0, 0.3246], ["Sn", "2a", 0, 0, 0]], "relaxed_in": "r²SCAN", "starting_structure": "a calculated one from the Alexandria database"}, "values": {"unscreened_plasma_energy_of_free_electrons_eV": 5.06, "least_unscreened_plasma_energy_over_polarisations_eV": 4.53, "polarisation_of_plasmon_and_onset": "in the direction in which the crystal conducts best", "lowest_plasmon_eV": 12.65, "interband_onset_eV": null, "reflectance_percent": {"450 nm": 65, "550 nm": 69, "633 nm": 67, "650 nm": 67}, "permittivity_at_633_nm": {"ε1": -12, "ε2": 22}, "interband_ε2": {"0.5 eV": 75, "0.75 eV": 52, "1 eV": 39, "1.25 eV": 32, "1.5 eV": 27, "2 eV": 21, "3 eV": 9.2, "5 eV": 3.8}, "plasmonic_quality_−ε1/ε2_at_633_nm": 0.56, "colour_CIELAB": {"L*": 86, "a*": -1, "b*": 2, "C*": 3}, "sunlight_absorbed_by_an_opaque_piece_percent": 30, "daylight_through_a_10_nm_film_percent": 21, "width_of_hyperbolic_range_eV": 0.0, "absorption_of_a_small_sphere_in_water_um2_per_um3": {"400 to 700 nm": 16, "700 to 1350 nm": 4.2}, "mean_interband_ε2_from_800_to_2500_nm": 42}, "ground_state": {"method": "r²SCAN", "program": "dft", "energy_above_hull_meV_per_atom": 40, "magnetic_order": "none"}, "notes_on_the_results": {"notes": ["The free electrons' plasma energy is 5.06 eV (5.5 along b, 5.1 at 34° from c and 4.5 at 10° from a). The plasmon is given for light polarised in the direction in which the crystal conducts best. With the transitions between bands, the lowest plasmon lies at 12.65 eV, where that polarisation's ε₁ rises through zero and ε₂, with the free electrons' part, is 0.62.", "For light polarised in the direction in which the crystal conducts best, the ε₂ of the transitions between bands is already over 1 at 0.3 eV, the lowest energy that is looked at, so no onset is given. A clear window, in which it stays under 1 just above the plasmon, is looked for only where the plasmon lies under 5 eV.", "At 633 nm, by axis, ε is −18 + 21i at 9° from a, −14 + 23i nearly perpendicular to the ab plane and −5.2 + 22i along b. Depending on the polarisation, the reflectance runs from 60 to 73%, a contrast of 13 points.", "The absorption of a small sphere of it in water has no strong, clear peak between 0.5 and 5 eV, but rises to 142 μm² per μm³ by 5 eV. The sphere's plasmon needs ε₁ near −3.5 and a small ε₂."]}, "run_times": {"this_property": ["r²SCAN single point with independent-particle optics (11 atoms, 300 k-points, 141 bands, k·p interpolation between the k-points): 42 s on 16 vCPUs (AMD EPYC)."]}}